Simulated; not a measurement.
{"formula": "RbInAl2Br8", "space_group": "R-3", "property": "refractive index and optical absorption", "method": {"name": "r²SCAN+rVV10 by independent particles, moved to HSE06's gap, without excitons, local fields, phonons or spin–orbit coupling", "program": "dft", "known_error": "In our tests on 54 crystals with direct gaps over 1.2 eV, it missed the refractive index measured below the gap by 3% on average, while Abbe numbers were about a quarter too high, and absorption near the edge was often only half the measured."}, "notes": ["The onsets rest on HSE06's gap, which is too narrow in such halides, and leave out excitons, which lower a real edge and so take back part of that error. In our tests on five, that gap lay from 1.5 eV under the measured edge of absorption to 0.3 above it.", "Coordinates of k are in the reciprocal axes of the conventional cell.", "The remaining notes are on the crystal's structure and ground state.", "The gap of a halide in r²SCAN+rVV10 is typically 25 to 35% too narrow, by our tests."], "values": {"refractive_index_at_long_wavelengths": 1.83, "electronic_permittivity": 3.34, "refractive_index_at_589_nm": 1.87, "refractive_index_at_589_nm_by_polarisation": {"across c": 1.88, "along c": 1.87}, "birefringence_at_long_wavelengths": 0.01, "birefringence_at_589_nm": 0.012, "abbe_number": 24, "onset_of_direct_absorption_at_1_per_μm_eV": 4.51, "onset_above_band_gap_eV": 0.11, "onset_of_direct_absorption_at_10_per_μm_eV": 4.85, "direct_absorption_at_589_nm_per_μm": 0, "efficiency_of_an_ideal_solar_cell_0.5_μm_thick_by_direct_absorption_percent": 0.0}, "structure": {"cell": {"a": 7.01, "c": 28.672}, "sites": [["Rb", "3a", 0, 0, 0], ["In", "3b", 0, 0, 0.5], ["Al", "6c", 0, 0, 0.2579], ["Br", "6c", 0, 0, 0.338], ["Br", "18f", -0.0038, 0.3917, 0.4359]], "relaxed_in": "r²SCAN+rVV10", "starting_structure": "a calculated one from the Alexandria database"}, "ground_state": {"method": "r²SCAN+rVV10", "program": "dft", "energy_above_hull_meV_per_atom": 8, "magnetic_order": "none"}, "notes_on_the_results": {"notes": ["Every transition is moved up by 0.52 eV, which makes the least direct gap 4.49 eV, as in HSE06. The band gap in HSE06 is 4.40 eV, and without phonons nothing is absorbed between the two.", "The transition across r²SCAN+rVV10's least direct gap, at the zone-boundary point k = (0, 0, 1.5), is allowed: its Kane energy 2|p|²/m is 1.56 eV, as a mean over polarisations (0.00 across c and 4.7 along c).", "Some polarisation reaches 1 per μm at 4.49 eV, and at 4.77 eV all of them do, a spread of 0.28 eV. By axis, it is first reached at 4.77 eV across c and 4.49 eV along c.", "Up to 11 eV, the mean ε₂, smoothed by 0.1 eV, has peaks of 4.8 at 5.1 eV, 2.9 at 6.5 eV and 5.1 at 9.1 eV."]}, "run_times": {"this_property": ["HSE06 single point with band energies (12 atoms, 16 k-points, bands at 4 k-points): 13 s on 16 vCPUs (AMD EPYC).", "r²SCAN+rVV10 single point with independent-particle optics (12 atoms, 49 k-points, 112 bands, k·p interpolation between the k-points): 45 s on 4 vCPUs (Intel Xeon).", "r²SCAN+rVV10 single point with independent-particle optics (12 atoms, 49 k-points, 1 k-point for the optics, 33 empty bands): 41 s on 4 vCPUs (Intel Xeon).", "Together these used 9.2 vCPU-minutes."]}}